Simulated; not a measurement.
{"formula": "ThNiSnH2", "space_group": "P6_3/mmc", "property": "band gap", "method": {"name": "HSE06, without phonons or spin–orbit coupling, but for the values that name the coupling", "program": "dft", "known_error": "In our tests HSE06 closed several narrow gaps, of up to 0.3 eV, and an optical one of 0.75 eV. A zero can also be false where the real crystal has a lower symmetry."}, "values": {"band_gap_eV": 0.0, "band_gap_with_spin_orbit_eV": 0.0}, "structure": {"cell": {"a": 4.374, "c": 8.468}, "sites": [["Th", "2a", 0, 0, 0], ["Ni", "2c", "1/3", "2/3", 0.25], ["Sn", "2d", "1/3", "2/3", 0.75], ["H", "4f", "1/3", "2/3", 0.0605]], "relaxed_in": "r²SCAN", "starting_structure": "a guess, made by putting other elements into another crystal's structure, and relaxing or resizing it with learned potentials"}, "ground_state": {"method": "r²SCAN", "program": "dft", "energy_above_hull_meV_per_atom": 0, "band_gap_eV": 0.0, "band_gap_with_spin_orbit_eV": 0.0, "magnetic_order": "none"}, "notes_on_the_results": {"notes": ["The valence and conduction bands overlap, by at least 0.67 eV.", "When HSE06 is made self-consistent with spin–orbit coupling, any gap is still under 0.05 eV."]}, "run_times": {"this_property": ["HSE06 single point with band energies (10 atoms, 144 k-points, bands at 10 k-points): 26 s on 16 vCPUs (Intel Xeon).", "HSE06 single point (10 atoms, 144 k-points): 21 s on 16 vCPUs (Intel Xeon).", "HSE06+SOC single point with band energies (10 atoms, 144 k-points, bands at 1 k-point): 4.3 min on 16 vCPUs (AMD EPYC).", "Together these used 81 vCPU-minutes."]}}